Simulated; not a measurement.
{"formula": "Mn3N2", "space_group": "R-3c", "property": "plasma frequency and Fermi velocity", "method": {"name": "r²SCAN", "program": "The DFT code and BoltzTraP2 26.3.1", "known_error": "In our tests on 28 metals, its plasma frequencies missed the measured ones by 13% in the median and were mostly too high, most of all in the magnets Fe and FeSn, at 1.7 and 2.6 times the measured."}, "notes": ["BoltzTraP2 interpolated the bands from 1998 irreducible k-points. The sums over the Fermi surface are at 300 K, without spin–orbit coupling, averaged over magnetic domains. The plasma frequency is Drude's, unscreened. All electrons are taken to have one mean free path λ, which isn't calculated. Correlations that make electrons heavier are left out.", "These are the figures of the magnetic order that is given, and can change much with that order.", "The remaining notes are on the crystal's structure and ground state.", "r²SCAN can give a metal moments that are too large, or that the real one lacks, and can choose the wrong order.", "r²SCAN's large moments on Mn made several metals' volumes over 5% too large in our tests."], "caution": "The crystal's structure or ground state is in some doubt; see the notes after the results.", "structure": {"cell": {"a": 5.073, "c": 14.455}, "sites": [["Mn", "18e", 0.324, 0, 0.25], ["N", "12c", 0, 0, 0.1556]], "relaxed_in": "r²SCAN", "starting_structure": "a calculated one from the Alexandria database"}, "values": {"plasma_frequency_eV": 1.99, "rms_fermi_velocity_1e5_m_per_s": 2.41, "resistivity_times_mean_free_path_1e-16_ohm_m2": 33.7, "lowest_plasma_frequency_eV": 1.84, "highest_plasma_frequency_eV": 2.26, "resistivity_times_mean_free_path_along_best_axis_1e-16_ohm_m2": 26.3, "resistivity_times_mean_free_path_along_worst_axis_1e-16_ohm_m2": 39.1}, "ground_state": {"method": "r²SCAN", "program": "dft", "energy_above_hull_meV_per_atom": 115, "magnetic_order": "antiferromagnetic"}, "notes_on_the_results": {"notes": ["The plasma frequency is 1.84 eV in the ab plane and 2.26 along c, with a root mean square of 1.99. On their own k-mesh, these sums have 0.28 states per eV and atom at the Fermi level.", "The resistivity times λ is 39.1 × 10⁻¹⁶ Ω m² in the ab plane and 26.3 along c, with a harmonic mean of 33.7.", "The remaining notes are on the crystal's structure and ground state.", "The crystal lies 115 meV per atom above another structure of this formula, one from the Materials Project in space group I4/mmm.", "In its magnetic order, a distortion strains the crystal by up to 1.8% and shifts atoms by up to 0.05 Å, which is averaged out in the structure that is given."]}, "run_times": {"this_property": ["r²SCAN single point with band energies, 11 runs (20 atoms, 420 k-points, spin-polarised): from 32 s (bands at 104 k-points) to 86 s (bands at 500 k-points) on 16 vCPUs (AMD EPYC), summing to 11 min.", "BoltzTraP2, band interpolation and Boltzmann transport, 4 runs (20 atoms, 14 bands): from 3 s (104 irreducible k-points) to 20 s (1,998 irreducible k-points) on 4 vCPUs (AMD EPYC), summing to 32 s.", "Together these used 2.9 vCPU-hours."]}}